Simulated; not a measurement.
{"formula": "Cu2ScGaO4", "space_group": "P-3m1", "property": "point defect", "of": {"defect": "Er on Cu's site"}, "method": {"name": "r²SCAN supercell at one k-point, searched from several starting structures in PBEsol, corrected for its size, and set against HSE06's band edges, with the 4f electrons of Er held in the core, as many as Er³⁺ has", "program": "VASP 6.6.1, with our DFT code for the band edges and the permittivity, and pydefect 0.10.1 for the correction", "known_error": "This sort of defect wasn't checked systematically, but donors' levels deeper than 0.1 eV were 0.4 eV from measured ones on average, and anion vacancies' 0.6 eV; any level at which the 4f shell of Er gains or loses an electron is missing, and so is any charge that needs one; formation energies were 0.5 eV off for Schottky and Frenkel pairs, nearly all in halides, and a like calculation of neutral oxygen vacancies was 0.8 eV off."}, "notes": ["Charges from +2 to 0 were calculated, in a supercell of 96 atoms whose images lie 10.7 Å apart. There, at one mean-value k-point, away from Γ, VASP relaxed nine defect structures with PBEsol, and then, with r²SCAN, the best at each charge that the defect held. A relaxation stops, often at its first step in the second functional, once it is predicted to gain under 4 meV more in the first or 8 meV in the second, and that gain is counted. One that runs out of steps may have up to 50 meV left. The size correction (after Kumagai and Oba) uses a static permittivity of 7.4 to 13.1 by axis.", "O₂ is taken as no richer than at 1000 K and 1 bar, and all else is at 0 K.", "The remaining notes are on the crystal's structure and ground state.", "r²SCAN binds monovalent Cu in oxides too weakly against divalent Cu and the metal, by about 0.1 eV for each Cu atom in our test against measurement. So it makes Cu₂O unstable against CuO and Cu, though the real one is stable.", "r²SCAN puts Cu's and Ag's filled d levels too high, so such a compound's gap is typically 0.8 to 1.5 eV too narrow, and can close."], "caution": "Some of these results are doubtful; see the notes after them.", "values": {"host_band_gap_eV": 2.52, "stable_charges": [2, 1, 0], "further_charges_may_be_stable": true, "transition_levels": [{"charges": "+2/+1", "above_valence_band_eV": 2.29, "below_conduction_band_eV": 0.23, "kind": "shallow donor"}, {"charges": "+1/0", "above_valence_band_eV": 2.46, "below_conduction_band_eV": 0.06, "kind": "shallow donor"}], "formation_energy_with_fermi_level_at_valence_band_top_eV": {"+2": 1.68, "+1": 3.97, "0": 6.44}, "formation_energy_with_fermi_level_in_mid_gap_eV": 4.2, "growth_for_these_energies": {"favours_the_defect": "most", "chemical_potentials_from_elements_at_0_K_eV": {"Er": -7.92, "Cu": 0.0}, "in_equilibrium_with": ["the phases into which the crystal would decompose, in its place", "elemental Cu", "solid CuO from the Materials Project", "solid CuGaO₂ from the Materials Project", "solid Er₃Ga₅O₁₂ from the Materials Project"]}}, "structure": {"cell": {"a": 3.092, "c": 11.411}, "sites": [["Cu", "2d", "1/3", "2/3", 0.2538], ["Sc", "1a", 0, 0, 0], ["Ga", "1b", 0, 0, 0.5], ["O", "2d", "1/3", "2/3", 0.0937], ["O", "2d", "1/3", "2/3", 0.4154]], "relaxed_in": "r²SCAN", "starting_structure": "a calculated one from the Open Quantum Materials Database"}, "ground_state": {"method": "r²SCAN", "program": "our DFT code", "energy_above_hull_meV_per_atom": 38, "magnetic_order": "none"}, "notes_on_the_results": {"notes": ["Aligned by the mean electrostatic potential, HSE06's valence-band top lies 0.76 eV below r²SCAN's, and its conduction-band bottom 0.35 eV above r²SCAN's, whose gap is 1.41 eV with the supercell's settings. Unless it is said below, a deep level stays put while those edges move, so its depth changes by that edge's shift.", "The level (+2/+1) is shallow: no deeper state of its electron was found by a search that began in PBEsol, and a hydrogen-like model with a calculated band mass of 0.5 free-electron masses binds it by roughly 0.23 eV. The level (+1/0) is shallow: no deeper state of its electron was found by a search that began in PBEsol, and a hydrogen-like model with a calculated band mass of 0.5 free-electron masses binds it by roughly 0.058 eV.", "At a charge of +2, it has 4 O at 2.10 to 2.43 Å, where Cu had 2 O at 1.84 Å, and lies 1.4 Å off the site, and 2 Cu atoms have moved 0.7 Å away from the defect's site.", "At a charge of 0 it or the atoms near it can rearrange, but the best such structure that was found misses being stable by 0.31 eV where it comes nearest: it has 2 O at 2.06 Å, where Cu had 2 O at 1.84 Å.", "These energies put the crystal 38 meV per atom above its competing phases of other formulas, so it is taken as level with them, which narrows the chemical potentials' range or fixes them.", "The 4f electrons of Er are held in the core, so any band edge, level or trapping that they would bring is left out. No run was made at a negative charge, since the search stops where PBEsol shows no level of the defect's own for more electrons, so such a state isn't ruled out.", "Only the nearest neighbours are listed, so longer bonds may be left out. HSE06 often makes so wide a gap too narrow, by a few tenths of an eV or, in the widest, by over 2 eV, so levels may lie further from one edge or both than is given, and one just inside the true gap may be missed. The edges' error also passes into the formation energies of charged states, and of those with a shallow or localised carrier."]}, "run_times": {"this_property": ["Our DFT code, r²SCAN single point (8 atoms, 144 k-points): 5 s on 4 vCPUs (AMD EPYC).", "Our DFT code, HSE06 single point with band energies (8 atoms, 225 k-points, bands at 3 k-points): 69 s on 16 vCPUs (AMD EPYC).", "Our DFT code, r²SCAN single point with band energies (8 atoms, 225 k-points, bands at 4 k-points): 9 s on 4 vCPUs (AMD EPYC).", "Our DFT code, r²SCAN DFPT Γ-point phonons, permittivity and Born charges with their ground state (8 atoms, 225 k-points, further k-points of its own for the field's response): 17 s on 16 vCPUs (AMD EPYC).", "pydefect, finite-size charge corrections, 6 runs: 2 to 3 s each on 4 vCPUs, summing to 16 s.", "Its runs, timed or not, include those on the perfect crystal, and any on an element, but not those behind its hull of competing phases."]}}